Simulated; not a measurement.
{"series": "N atoms in place of O in amorphous In–Zn oxide (In:Zn = 1:2)", "what_changes": "the site, named by the metals about the O that was taken out", "about": "These values are gathered from the members' own records, and the series may have further members that aren't given here. A pair of members is compared in the methods that have both. The methods disagree on it if two put it in opposite orders, each by more than any stated margin, and it's otherwise too close to tell if one is within that margin. Signs are counted likewise. A percentage is null where the mean size is within the margin. Agreement between methods doesn't show that they're right.", "quantities": [{"quantity": "the level (+1/−1) from the conduction edge, in eV", "methods_and_checks": ["Plane-wave PAW DFT in our DFT code, in periodic amorphous cells of about 72 metal atoms that a learned potential quenched and r²SCAN relaxed. r²SCAN found the structures, and the hybrids are single points there. DD-PBE0 has 1/ε∞ of exact exchange, and HISS is a double range-separated hybrid. Each site is an O that was chosen at random, apart from its cell's others. \"HSE06, relaxed\" is no single point, but has each structure converged again in HSE06. At each charge DFT relaxed starting structures about the site. Where a first round of those gave a form of the wanted sort, with an even number of electrons, a learned potential proposed more. The lowest form of that sort was taken, which needn't be the lowest in the cell. Where hops were searched, it then settled, step by step, into any lower minimum that it reaches with its charge kept, either over less than 0.2 eV or, if that minimum is no hop away, by a way no higher than its lowest hop. The film wasn't annealed about it. At −1 it's the ion N³⁻ at the chosen O's site, or within 2.5 Å of it. At 0 that N has one hole, and at +1 it's bonded to a neighbouring O, wherever the two then lie. A lone N with two holes, or one that is bonded to several O, wasn't searched. A single hole counts as trapped if two atoms have at least 0.45 of its spin in r²SCAN, by Hirshfeld's moments. r²SCAN tends to spread a hole, and to distort the film too little about it. It may find none where a hybrid would, and the hybrids' single points may bind one too weakly. That, or a missed form, would make the correlation energy U too low. A formation energy has the Fermi level at the same method's conduction edge, counts N from ½N₂ and O from ½O₂ at rest, and has Kumagai and Oba's correction for a charge's images. A level (q/q′) is the Fermi level at which those charges' lowest forms tie. Unless they say otherwise, levels are counted from the same method's conduction edge in the perfect cell, with its atoms at rest, so a positive one is in the band. The valence edge is that cell's highest filled level, and a level under it means that the holes would rather be in the band. Two charges' forms may lie at different places, and what is calculated from both then includes the energy of that move. A site that has no such form, as one that traps nothing, has no value. At 30 sites of ten such defects in three compositions, r²SCAN's search was repeated with up to twice the starts and other random shakes. Of their 55 forms, 51 kept their energy within 0.05 eV. The other four differed by 0.3 to 0.5 eV (20 to 35% of r²SCAN's mean gap), two each way, so a search can miss a lower form. In cells four times as large, relaxed again in r²SCAN at the lower cutoff and with no new search, 55 formation energies moved by 0.13 eV, and 39 levels by 0.12 (root mean squares; both about 9% of that gap). Those of charged added O, of two holes and of two trapped electrons moved by up to 0.5. At the same structures, 16 r²SCAN levels differed in VASP by 0.04 eV, and 47 formation energies by 0.08 (root mean squares; 3 and 6% of that gap). From each method's conduction edge, 27 two-electron levels of added O, and of N, F or Cl in an O's place, lay on average 0.60 eV higher in r²SCAN than in the RPA with G₀W₀'s edge, and 0.42 higher in HSE06 (20 and 14% of G₀W₀'s gap). DD-PBE0's and HISS's differed from the RPA's by 2 and 4% of it (root mean squares). No energy or level of this defect in an amorphous film was compared with a measurement, so those and their trends with composition are unchecked. In crystals, the enthalpies of making Zn₃N₂, GaN and InN from their metals' oxides and N₂, with O₂ given off, were compared with measured ones, at 298 K and with r²SCAN's harmonic modes. HSE06's were 8% too low (0.39 eV for each N; a root mean square), which misses our bar of 0.2 eV, DD-PBE0's 8%, r²SCAN's 6% and HISS's 3%. HSE06's changes between metals were off by 22% of the measured changes, within our bar of 50%. In crystalline ZnO, the (0/−1) level's depth under the conduction edge was compared with a measured optical threshold. HSE06's was 45% too shallow (0.95 eV), which misses our bar of 0.3 eV, r²SCAN's 72%, DD-PBE0's 30% and HISS's 27%, though a threshold can overstate a level's depth. There HSE06 puts most of the neutral form's hole on N, as is observed. The level's change between oxides is unchecked. HSE06's gap of amorphous InGaZnO₄ is 21% under measured ones, and DD-PBE0's and HISS's are 8 to 9% over."], "members": [{"member": "cell 1, site 154 (In2Zn2)", "note": "Its charges' forms lie 2.1 Å apart. One of its forms is shallow in r²SCAN.", "r²SCAN": -0.28, "HSE06": -0.43, "DD-PBE0": -0.73, "HISS": -0.83, "HSE06, relaxed": -0.45}, {"member": "cell 1, site 98 (In4)", "note": "Its charges' forms lie 2.5 Å apart.", "r²SCAN": -0.45, "HSE06": -0.6, "DD-PBE0": -0.9, "HISS": -1.02, "HSE06, relaxed": -0.62}, {"member": "cell 2, site 115 (In3Zn)", "note": "Its defect led to a lower form of the cell.", "r²SCAN": -0.68, "HSE06": -0.87, "DD-PBE0": -1.17, "HISS": -1.31, "HSE06, relaxed": -0.88}, {"member": "cell 2, site 96 (In2Zn2)", "r²SCAN": -0.43, "HSE06": -0.55, "HISS": -0.92}, {"member": "cell 3, site 80 (Zn4)", "note": "Its charges' forms lie 2.4 Å apart. One of its forms is shallow in r²SCAN.", "r²SCAN": -0.22, "HSE06": -0.4, "DD-PBE0": -0.71, "HSE06, relaxed": -0.42}, {"member": "cell 3, site 97 (In2Zn2)", "note": "Its defect led to a lower form of the cell. ", "r²SCAN": -0.03, "HSE06": -0.14, "DD-PBE0": -0.44, "HISS": -0.54, "HSE06, relaxed": -0.17}, {"member": "cell 4, site 102 (Zn5)", "r²SCAN": -0.52, "HSE06": -0.69, "DD-PBE0": -0.99, "HISS": -1.12, "HSE06, relaxed": -0.71}, {"member": "cell 4, site 146 (In2Zn)", "r²SCAN": -0.6, "HSE06": -0.73, "DD-PBE0": -1.03, "HISS": -1.06, "HSE06, relaxed": -0.78}, {"member": "cell 5, site 111 (InZn3)", "r²SCAN": -0.07, "HSE06": -0.19, "DD-PBE0": -0.49, "HISS": -0.5, "HSE06, relaxed": -0.22}, {"member": "cell 5, site 74 (InZn3)", "r²SCAN": -0.23, "HSE06": -0.39, "DD-PBE0": -0.69, "HISS": -0.77, "HSE06, relaxed": -0.41}, {"member": "cell 6, site 130 (Zn3)", "r²SCAN": -0.23, "HSE06": -0.41, "DD-PBE0": -0.71, "HISS": -0.82, "HSE06, relaxed": -0.43}, {"member": "cell 6, site 146 (In2Zn2)", "note": "Its charges' forms lie 2.3 Å apart.", "r²SCAN": -0.24, "HSE06": -0.49, "DD-PBE0": -0.78, "HISS": -0.93, "HSE06, relaxed": -0.51}, {"member": "cell 7, site 103 (In2Zn2)", "note": "Its defect led to a lower form of the cell.", "r²SCAN": -0.48, "HSE06": -0.67, "DD-PBE0": -0.97, "HISS": -1.07, "HSE06, relaxed": -0.68}, {"member": "cell 7, site 140 (In2Zn2)", "note": "One of its forms is shallow in r²SCAN.", "r²SCAN": -0.21, "HSE06": -0.37, "DD-PBE0": -0.67, "HISS": -0.78, "HSE06, relaxed": -0.39}]}, {"quantity": "the level (+1/0) from the conduction edge, in eV", "methods_and_checks": ["Plane-wave PAW DFT in our DFT code, in periodic amorphous cells of about 72 metal atoms that a learned potential quenched and r²SCAN relaxed. r²SCAN found the structures, and the hybrids are single points there. DD-PBE0 has 1/ε∞ of exact exchange, and HISS is a double range-separated hybrid. Each site is an O that was chosen at random, apart from its cell's others. \"HSE06, relaxed\" is no single point, but has each structure converged again in HSE06. At each charge DFT relaxed starting structures about the site. Where a first round of those gave a form of the wanted sort, with an even number of electrons, a learned potential proposed more. The lowest form of that sort was taken, which needn't be the lowest in the cell. Where hops were searched, it then settled, step by step, into any lower minimum that it reaches with its charge kept, either over less than 0.2 eV or, if that minimum is no hop away, by a way no higher than its lowest hop. The film wasn't annealed about it. At −1 it's the ion N³⁻ at the chosen O's site, or within 2.5 Å of it. At 0 that N has one hole, and at +1 it's bonded to a neighbouring O, wherever the two then lie. A lone N with two holes, or one that is bonded to several O, wasn't searched. A single hole counts as trapped if two atoms have at least 0.45 of its spin in r²SCAN, by Hirshfeld's moments. r²SCAN tends to spread a hole, and to distort the film too little about it. It may find none where a hybrid would, and the hybrids' single points may bind one too weakly. That, or a missed form, would make the correlation energy U too low. A formation energy has the Fermi level at the same method's conduction edge, counts N from ½N₂ and O from ½O₂ at rest, and has Kumagai and Oba's correction for a charge's images. A level (q/q′) is the Fermi level at which those charges' lowest forms tie. Unless they say otherwise, levels are counted from the same method's conduction edge in the perfect cell, with its atoms at rest, so a positive one is in the band. The valence edge is that cell's highest filled level, and a level under it means that the holes would rather be in the band. Two charges' forms may lie at different places, and what is calculated from both then includes the energy of that move. A site that has no such form, as one that traps nothing, has no value. At 30 sites of ten such defects in three compositions, r²SCAN's search was repeated with up to twice the starts and other random shakes. Of their 55 forms, 51 kept their energy within 0.05 eV. The other four differed by 0.3 to 0.5 eV (20 to 35% of r²SCAN's mean gap), two each way, so a search can miss a lower form. In cells four times as large, relaxed again in r²SCAN at the lower cutoff and with no new search, 55 formation energies moved by 0.13 eV, and 39 levels by 0.12 (root mean squares; both about 9% of that gap). Those of charged added O, of two holes and of two trapped electrons moved by up to 0.5. At the same structures, 16 r²SCAN levels differed in VASP by 0.04 eV, and 47 formation energies by 0.08 (root mean squares; 3 and 6% of that gap). From each method's conduction edge, 27 two-electron levels of added O, and of N, F or Cl in an O's place, lay on average 0.60 eV higher in r²SCAN than in the RPA with G₀W₀'s edge, and 0.42 higher in HSE06 (20 and 14% of G₀W₀'s gap). DD-PBE0's and HISS's differed from the RPA's by 2 and 4% of it (root mean squares). No energy or level of this defect in an amorphous film was compared with a measurement, so those and their trends with composition are unchecked. In crystals, the enthalpies of making Zn₃N₂, GaN and InN from their metals' oxides and N₂, with O₂ given off, were compared with measured ones, at 298 K and with r²SCAN's harmonic modes. HSE06's were 8% too low (0.39 eV for each N; a root mean square), which misses our bar of 0.2 eV, DD-PBE0's 8%, r²SCAN's 6% and HISS's 3%. HSE06's changes between metals were off by 22% of the measured changes, within our bar of 50%. In crystalline ZnO, the (0/−1) level's depth under the conduction edge was compared with a measured optical threshold. HSE06's was 45% too shallow (0.95 eV), which misses our bar of 0.3 eV, r²SCAN's 72%, DD-PBE0's 30% and HISS's 27%, though a threshold can overstate a level's depth. There HSE06 puts most of the neutral form's hole on N, as is observed. The level's change between oxides is unchecked. HSE06's gap of amorphous InGaZnO₄ is 21% under measured ones, and DD-PBE0's and HISS's are 8 to 9% over."], "members": [{"member": "cell 1, site 154 (In2Zn2)", "r²SCAN": -0.31, "HSE06": -0.34, "DD-PBE0": -0.65, "HISS": -0.9, "HSE06, relaxed": -0.36}, {"member": "cell 1, site 98 (In4)", "note": "Its charges' forms lie 2.6 Å apart.", "r²SCAN": -0.13, "HSE06": 0.03, "DD-PBE0": -0.27, "HISS": -0.37, "HSE06, relaxed": -0.03}, {"member": "cell 2, site 115 (In3Zn)", "note": "Its defect led to a lower form of the cell.", "r²SCAN": -0.85, "DD-PBE0": -1.17, "HISS": -1.44}, {"member": "cell 2, site 96 (In2Zn2)", "r²SCAN": -0.51, "HSE06": -0.45, "HISS": -0.9}, {"member": "cell 3, site 80 (Zn4)", "r²SCAN": -0.51, "HSE06": -0.55, "HISS": -1.12, "HSE06, relaxed": -0.55}, {"member": "cell 3, site 97 (In2Zn2)", "note": "Its defect led to a lower form of the cell. ", "r²SCAN": 0.25, "HSE06": 0.33, "DD-PBE0": 0.02, "HISS": -0.16, "HSE06, relaxed": 0.31}, {"member": "cell 4, site 102 (Zn5)", "r²SCAN": -0.65, "HSE06": -0.5, "DD-PBE0": -0.81, "HISS": -0.91, "HSE06, relaxed": -0.59}, {"member": "cell 4, site 146 (In2Zn)", "r²SCAN": -0.75, "DD-PBE0": -1.06, "HISS": -1.26, "HSE06, relaxed": -0.8}, {"member": "cell 5, site 111 (InZn3)", "r²SCAN": -0.04, "HSE06": -0.01, "DD-PBE0": -0.31, "HISS": -0.38, "HSE06, relaxed": -0.03}, {"member": "cell 5, site 74 (InZn3)", "r²SCAN": -0.05, "HSE06": 0.17, "DD-PBE0": -0.12, "HISS": -0.09, "HSE06, relaxed": 0.12}, {"member": "cell 6, site 130 (Zn3)", "r²SCAN": -0.42, "HSE06": -0.49, "DD-PBE0": -0.8, "HISS": -1.09, "HSE06, relaxed": -0.5}, {"member": "cell 6, site 146 (In2Zn2)", "note": "Its charges' forms lie 2.3 Å apart.", "r²SCAN": -0.34, "HSE06": -0.56, "HISS": -1.27, "HSE06, relaxed": -0.58}, {"member": "cell 7, site 103 (In2Zn2)", "note": "Its defect led to a lower form of the cell.", "r²SCAN": -0.82, "HSE06": -0.99, "DD-PBE0": -1.3, "HISS": -1.68, "HSE06, relaxed": -0.99}, {"member": "cell 7, site 140 (In2Zn2)", "r²SCAN": -0.63, "HSE06": -0.6, "DD-PBE0": -0.9, "HISS": -1.11, "HSE06, relaxed": -0.6}]}, {"quantity": "the level (0/−1) from the conduction edge, in eV", "methods_and_checks": ["Plane-wave PAW DFT in our DFT code, in periodic amorphous cells of about 72 metal atoms that a learned potential quenched and r²SCAN relaxed. r²SCAN found the structures, and the hybrids are single points there. DD-PBE0 has 1/ε∞ of exact exchange, and HISS is a double range-separated hybrid. Each site is an O that was chosen at random, apart from its cell's others. \"HSE06, relaxed\" is no single point, but has each structure converged again in HSE06. At each charge DFT relaxed starting structures about the site. Where a first round of those gave a form of the wanted sort, with an even number of electrons, a learned potential proposed more. The lowest form of that sort was taken, which needn't be the lowest in the cell. Where hops were searched, it then settled, step by step, into any lower minimum that it reaches with its charge kept, either over less than 0.2 eV or, if that minimum is no hop away, by a way no higher than its lowest hop. The film wasn't annealed about it. At −1 it's the ion N³⁻ at the chosen O's site, or within 2.5 Å of it. At 0 that N has one hole, and at +1 it's bonded to a neighbouring O, wherever the two then lie. A lone N with two holes, or one that is bonded to several O, wasn't searched. A single hole counts as trapped if two atoms have at least 0.45 of its spin in r²SCAN, by Hirshfeld's moments. r²SCAN tends to spread a hole, and to distort the film too little about it. It may find none where a hybrid would, and the hybrids' single points may bind one too weakly. That, or a missed form, would make the correlation energy U too low. A formation energy has the Fermi level at the same method's conduction edge, counts N from ½N₂ and O from ½O₂ at rest, and has Kumagai and Oba's correction for a charge's images. A level (q/q′) is the Fermi level at which those charges' lowest forms tie. Unless they say otherwise, levels are counted from the same method's conduction edge in the perfect cell, with its atoms at rest, so a positive one is in the band. The valence edge is that cell's highest filled level, and a level under it means that the holes would rather be in the band. Two charges' forms may lie at different places, and what is calculated from both then includes the energy of that move. A site that has no such form, as one that traps nothing, has no value. At 30 sites of ten such defects in three compositions, r²SCAN's search was repeated with up to twice the starts and other random shakes. Of their 55 forms, 51 kept their energy within 0.05 eV. The other four differed by 0.3 to 0.5 eV (20 to 35% of r²SCAN's mean gap), two each way, so a search can miss a lower form. In cells four times as large, relaxed again in r²SCAN at the lower cutoff and with no new search, 55 formation energies moved by 0.13 eV, and 39 levels by 0.12 (root mean squares; both about 9% of that gap). Those of charged added O, of two holes and of two trapped electrons moved by up to 0.5. At the same structures, 16 r²SCAN levels differed in VASP by 0.04 eV, and 47 formation energies by 0.08 (root mean squares; 3 and 6% of that gap). From each method's conduction edge, 27 two-electron levels of added O, and of N, F or Cl in an O's place, lay on average 0.60 eV higher in r²SCAN than in the RPA with G₀W₀'s edge, and 0.42 higher in HSE06 (20 and 14% of G₀W₀'s gap). DD-PBE0's and HISS's differed from the RPA's by 2 and 4% of it (root mean squares). No energy or level of this defect in an amorphous film was compared with a measurement, so those and their trends with composition are unchecked. In crystals, the enthalpies of making Zn₃N₂, GaN and InN from their metals' oxides and N₂, with O₂ given off, were compared with measured ones, at 298 K and with r²SCAN's harmonic modes. HSE06's were 8% too low (0.39 eV for each N; a root mean square), which misses our bar of 0.2 eV, DD-PBE0's 8%, r²SCAN's 6% and HISS's 3%. HSE06's changes between metals were off by 22% of the measured changes, within our bar of 50%. In crystalline ZnO, the (0/−1) level's depth under the conduction edge was compared with a measured optical threshold. HSE06's was 45% too shallow (0.95 eV), which misses our bar of 0.3 eV, r²SCAN's 72%, DD-PBE0's 30% and HISS's 27%, though a threshold can overstate a level's depth. There HSE06 puts most of the neutral form's hole on N, as is observed. The level's change between oxides is unchecked. HSE06's gap of amorphous InGaZnO₄ is 21% under measured ones, and DD-PBE0's and HISS's are 8 to 9% over."], "members": [{"member": "cell 1, site 154 (In2Zn2)", "note": "One of its forms is shallow in r²SCAN.", "r²SCAN": -0.26, "HSE06": -0.51, "DD-PBE0": -0.8, "HSE06, relaxed": -0.54}, {"member": "cell 1, site 98 (In4)", "HSE06": -1.23, "DD-PBE0": -1.53, "HISS": -1.67, "HSE06, relaxed": -1.21}, {"member": "cell 2, site 115 (In3Zn)", "note": "Its defect led to a lower form of the cell.", "r²SCAN": -0.5, "HSE06": -0.89, "DD-PBE0": -1.18, "HISS": -1.19, "HSE06, relaxed": -0.9}, {"member": "cell 2, site 96 (In2Zn2)", "r²SCAN": -0.35, "HSE06": -0.66, "DD-PBE0": -0.96, "HISS": -0.94, "HSE06, relaxed": -0.69}, {"member": "cell 3, site 80 (Zn4)", "note": "One of its forms is shallow in r²SCAN.", "r²SCAN": 0.07, "HSE06": -0.26, "DD-PBE0": -0.55, "HISS": -0.6, "HSE06, relaxed": -0.28}, {"member": "cell 3, site 97 (In2Zn2)", "note": "Its defect led to a lower form of the cell. ", "r²SCAN": -0.31, "HSE06": -0.61, "DD-PBE0": -0.91, "HISS": -0.93, "HSE06, relaxed": -0.64}, {"member": "cell 4, site 102 (Zn5)", "r²SCAN": -0.39, "HSE06": -0.87, "DD-PBE0": -1.17, "HISS": -1.32, "HSE06, relaxed": -0.84}, {"member": "cell 4, site 146 (In2Zn)", "r²SCAN": -0.45, "HSE06": -0.71, "DD-PBE0": -1.0}, {"member": "cell 5, site 111 (InZn3)", "r²SCAN": -0.11, "HSE06": -0.38, "DD-PBE0": -0.67, "HISS": -0.61, "HSE06, relaxed": -0.41}, {"member": "cell 5, site 74 (InZn3)", "r²SCAN": -0.42, "HSE06": -0.95, "DD-PBE0": -1.26, "HISS": -1.45, "HSE06, relaxed": -0.94}, {"member": "cell 6, site 130 (Zn3)", "r²SCAN": -0.05, "HSE06": -0.33, "DD-PBE0": -0.62, "HISS": -0.54, "HSE06, relaxed": -0.36}, {"member": "cell 6, site 146 (In2Zn2)", "r²SCAN": -0.14, "HSE06": -0.41, "DD-PBE0": -0.7, "HISS": -0.59, "HSE06, relaxed": -0.44}, {"member": "cell 7, site 103 (In2Zn2)", "note": "Its defect led to a lower form of the cell.", "r²SCAN": -0.14, "HSE06": -0.34, "DD-PBE0": -0.63, "HISS": -0.45, "HSE06, relaxed": -0.37}, {"member": "cell 7, site 140 (In2Zn2)", "note": "One of its forms is shallow in r²SCAN.", "r²SCAN": 0.21, "HSE06": -0.14, "DD-PBE0": -0.43, "HISS": -0.46, "HSE06, relaxed": -0.17}]}, {"quantity": "the level (+1/−1) over the valence edge, in eV", "methods_and_checks": ["Plane-wave PAW DFT in our DFT code, in periodic amorphous cells of about 72 metal atoms that a learned potential quenched and r²SCAN relaxed. r²SCAN found the structures, and the hybrids are single points there. DD-PBE0 has 1/ε∞ of exact exchange, and HISS is a double range-separated hybrid. Each site is an O that was chosen at random, apart from its cell's others. \"HSE06, relaxed\" is no single point, but has each structure converged again in HSE06. At each charge DFT relaxed starting structures about the site. Where a first round of those gave a form of the wanted sort, with an even number of electrons, a learned potential proposed more. The lowest form of that sort was taken, which needn't be the lowest in the cell. Where hops were searched, it then settled, step by step, into any lower minimum that it reaches with its charge kept, either over less than 0.2 eV or, if that minimum is no hop away, by a way no higher than its lowest hop. The film wasn't annealed about it. At −1 it's the ion N³⁻ at the chosen O's site, or within 2.5 Å of it. At 0 that N has one hole, and at +1 it's bonded to a neighbouring O, wherever the two then lie. A lone N with two holes, or one that is bonded to several O, wasn't searched. A single hole counts as trapped if two atoms have at least 0.45 of its spin in r²SCAN, by Hirshfeld's moments. r²SCAN tends to spread a hole, and to distort the film too little about it. It may find none where a hybrid would, and the hybrids' single points may bind one too weakly. That, or a missed form, would make the correlation energy U too low. A formation energy has the Fermi level at the same method's conduction edge, counts N from ½N₂ and O from ½O₂ at rest, and has Kumagai and Oba's correction for a charge's images. A level (q/q′) is the Fermi level at which those charges' lowest forms tie. Unless they say otherwise, levels are counted from the same method's conduction edge in the perfect cell, with its atoms at rest, so a positive one is in the band. The valence edge is that cell's highest filled level, and a level under it means that the holes would rather be in the band. Two charges' forms may lie at different places, and what is calculated from both then includes the energy of that move. A site that has no such form, as one that traps nothing, has no value. At 30 sites of ten such defects in three compositions, r²SCAN's search was repeated with up to twice the starts and other random shakes. Of their 55 forms, 51 kept their energy within 0.05 eV. The other four differed by 0.3 to 0.5 eV (20 to 35% of r²SCAN's mean gap), two each way, so a search can miss a lower form. In cells four times as large, relaxed again in r²SCAN at the lower cutoff and with no new search, 55 formation energies moved by 0.13 eV, and 39 levels by 0.12 (root mean squares; both about 9% of that gap). Those of charged added O, of two holes and of two trapped electrons moved by up to 0.5. At the same structures, 16 r²SCAN levels differed in VASP by 0.04 eV, and 47 formation energies by 0.08 (root mean squares; 3 and 6% of that gap). From each method's conduction edge, 27 two-electron levels of added O, and of N, F or Cl in an O's place, lay on average 0.60 eV higher in r²SCAN than in the RPA with G₀W₀'s edge, and 0.42 higher in HSE06 (20 and 14% of G₀W₀'s gap). DD-PBE0's and HISS's differed from the RPA's by 2 and 4% of it (root mean squares). No energy or level of this defect in an amorphous film was compared with a measurement, so those and their trends with composition are unchecked. In crystals, the enthalpies of making Zn₃N₂, GaN and InN from their metals' oxides and N₂, with O₂ given off, were compared with measured ones, at 298 K and with r²SCAN's harmonic modes. HSE06's were 8% too low (0.39 eV for each N; a root mean square), which misses our bar of 0.2 eV, DD-PBE0's 8%, r²SCAN's 6% and HISS's 3%. HSE06's changes between metals were off by 22% of the measured changes, within our bar of 50%. In crystalline ZnO, the (0/−1) level's depth under the conduction edge was compared with a measured optical threshold. HSE06's was 45% too shallow (0.95 eV), which misses our bar of 0.3 eV, r²SCAN's 72%, DD-PBE0's 30% and HISS's 27%, though a threshold can overstate a level's depth. There HSE06 puts most of the neutral form's hole on N, as is observed. The level's change between oxides is unchecked. HSE06's gap of amorphous InGaZnO₄ is 21% under measured ones, and DD-PBE0's and HISS's are 8 to 9% over."], "members": [{"member": "cell 1, site 154 (In2Zn2)", "note": "Its charges' forms lie 2.1 Å apart. One of its forms is shallow in r²SCAN.", "r²SCAN": 0.68, "HSE06": 1.63, "DD-PBE0": 2.0, "HISS": 2.11, "HSE06, relaxed": 1.68}, {"member": "cell 1, site 98 (In4)", "note": "Its charges' forms lie 2.5 Å apart.", "r²SCAN": 0.52, "HSE06": 1.46, "DD-PBE0": 1.83, "HISS": 1.92, "HSE06, relaxed": 1.51}, {"member": "cell 2, site 115 (In3Zn)", "note": "Its defect led to a lower form of the cell.", "r²SCAN": 0.23, "HSE06": 1.11, "DD-PBE0": 1.49, "HISS": 1.58, "HSE06, relaxed": 1.16}, {"member": "cell 2, site 96 (In2Zn2)", "r²SCAN": 0.39, "HSE06": 1.38, "DD-PBE0": 1.76, "HISS": 1.91}, {"member": "cell 3, site 80 (Zn4)", "note": "Its charges' forms lie 2.4 Å apart. One of its forms is shallow in r²SCAN.", "r²SCAN": 0.69, "HSE06": 1.59, "DD-PBE0": 1.96, "HISS": 2.03, "HSE06, relaxed": 1.65}, {"member": "cell 3, site 97 (In2Zn2)", "note": "Its defect led to a lower form of the cell. ", "r²SCAN": 0.96, "HSE06": 1.96, "DD-PBE0": 2.33, "HISS": 2.45, "HSE06, relaxed": 1.97}, {"member": "cell 4, site 102 (Zn5)", "r²SCAN": 0.39, "HSE06": 1.33, "DD-PBE0": 1.7, "HISS": 1.79, "HSE06, relaxed": 1.38}, {"member": "cell 4, site 146 (In2Zn)", "r²SCAN": 0.31, "HSE06": 1.28, "DD-PBE0": 1.66, "HISS": 1.85, "HSE06, relaxed": 1.31}, {"member": "cell 5, site 111 (InZn3)", "r²SCAN": 0.89, "HSE06": 1.86, "DD-PBE0": 2.24, "HISS": 2.45, "HSE06, relaxed": 1.88}, {"member": "cell 5, site 74 (InZn3)", "r²SCAN": 0.73, "HSE06": 1.66, "DD-PBE0": 2.04, "HISS": 2.18}, {"member": "cell 6, site 130 (Zn3)", "r²SCAN": 0.88, "HSE06": 1.83, "DD-PBE0": 2.2, "HISS": 2.31, "HSE06, relaxed": 1.83}, {"member": "cell 6, site 146 (In2Zn2)", "note": "Its charges' forms lie 2.3 Å apart.", "r²SCAN": 0.87, "HSE06": 1.75, "DD-PBE0": 2.13, "HISS": 2.19, "HSE06, relaxed": 1.75}, {"member": "cell 7, site 103 (In2Zn2)", "note": "Its defect led to a lower form of the cell.", "r²SCAN": 0.54, "HSE06": 1.43, "DD-PBE0": 1.81, "HISS": 1.93, "HSE06, relaxed": 1.45}, {"member": "cell 7, site 140 (In2Zn2)", "note": "One of its forms is shallow in r²SCAN.", "r²SCAN": 0.72, "HSE06": 1.66, "DD-PBE0": 2.04, "HISS": 2.15}]}, {"quantity": "the level (+1/0) over the valence edge, in eV", "methods_and_checks": ["Plane-wave PAW DFT in our DFT code, in periodic amorphous cells of about 72 metal atoms that a learned potential quenched and r²SCAN relaxed. r²SCAN found the structures, and the hybrids are single points there. DD-PBE0 has 1/ε∞ of exact exchange, and HISS is a double range-separated hybrid. Each site is an O that was chosen at random, apart from its cell's others. \"HSE06, relaxed\" is no single point, but has each structure converged again in HSE06. At each charge DFT relaxed starting structures about the site. Where a first round of those gave a form of the wanted sort, with an even number of electrons, a learned potential proposed more. The lowest form of that sort was taken, which needn't be the lowest in the cell. Where hops were searched, it then settled, step by step, into any lower minimum that it reaches with its charge kept, either over less than 0.2 eV or, if that minimum is no hop away, by a way no higher than its lowest hop. The film wasn't annealed about it. At −1 it's the ion N³⁻ at the chosen O's site, or within 2.5 Å of it. At 0 that N has one hole, and at +1 it's bonded to a neighbouring O, wherever the two then lie. A lone N with two holes, or one that is bonded to several O, wasn't searched. A single hole counts as trapped if two atoms have at least 0.45 of its spin in r²SCAN, by Hirshfeld's moments. r²SCAN tends to spread a hole, and to distort the film too little about it. It may find none where a hybrid would, and the hybrids' single points may bind one too weakly. That, or a missed form, would make the correlation energy U too low. A formation energy has the Fermi level at the same method's conduction edge, counts N from ½N₂ and O from ½O₂ at rest, and has Kumagai and Oba's correction for a charge's images. A level (q/q′) is the Fermi level at which those charges' lowest forms tie. Unless they say otherwise, levels are counted from the same method's conduction edge in the perfect cell, with its atoms at rest, so a positive one is in the band. The valence edge is that cell's highest filled level, and a level under it means that the holes would rather be in the band. Two charges' forms may lie at different places, and what is calculated from both then includes the energy of that move. A site that has no such form, as one that traps nothing, has no value. At 30 sites of ten such defects in three compositions, r²SCAN's search was repeated with up to twice the starts and other random shakes. Of their 55 forms, 51 kept their energy within 0.05 eV. The other four differed by 0.3 to 0.5 eV (20 to 35% of r²SCAN's mean gap), two each way, so a search can miss a lower form. In cells four times as large, relaxed again in r²SCAN at the lower cutoff and with no new search, 55 formation energies moved by 0.13 eV, and 39 levels by 0.12 (root mean squares; both about 9% of that gap). Those of charged added O, of two holes and of two trapped electrons moved by up to 0.5. At the same structures, 16 r²SCAN levels differed in VASP by 0.04 eV, and 47 formation energies by 0.08 (root mean squares; 3 and 6% of that gap). From each method's conduction edge, 27 two-electron levels of added O, and of N, F or Cl in an O's place, lay on average 0.60 eV higher in r²SCAN than in the RPA with G₀W₀'s edge, and 0.42 higher in HSE06 (20 and 14% of G₀W₀'s gap). DD-PBE0's and HISS's differed from the RPA's by 2 and 4% of it (root mean squares). No energy or level of this defect in an amorphous film was compared with a measurement, so those and their trends with composition are unchecked. In crystals, the enthalpies of making Zn₃N₂, GaN and InN from their metals' oxides and N₂, with O₂ given off, were compared with measured ones, at 298 K and with r²SCAN's harmonic modes. HSE06's were 8% too low (0.39 eV for each N; a root mean square), which misses our bar of 0.2 eV, DD-PBE0's 8%, r²SCAN's 6% and HISS's 3%. HSE06's changes between metals were off by 22% of the measured changes, within our bar of 50%. In crystalline ZnO, the (0/−1) level's depth under the conduction edge was compared with a measured optical threshold. HSE06's was 45% too shallow (0.95 eV), which misses our bar of 0.3 eV, r²SCAN's 72%, DD-PBE0's 30% and HISS's 27%, though a threshold can overstate a level's depth. There HSE06 puts most of the neutral form's hole on N, as is observed. The level's change between oxides is unchecked. HSE06's gap of amorphous InGaZnO₄ is 21% under measured ones, and DD-PBE0's and HISS's are 8 to 9% over."], "members": [{"member": "cell 1, site 154 (In2Zn2)", "r²SCAN": 0.65, "HSE06": 1.71, "DD-PBE0": 2.08, "HISS": 2.04}, {"member": "cell 1, site 98 (In4)", "note": "Its charges' forms lie 2.6 Å apart.", "r²SCAN": 0.83, "HSE06": 2.08, "DD-PBE0": 2.46, "HISS": 2.57, "HSE06, relaxed": 2.1}, {"member": "cell 2, site 115 (In3Zn)", "note": "Its defect led to a lower form of the cell.", "r²SCAN": 0.06, "HSE06": 1.13, "DD-PBE0": 1.5, "HISS": 1.46, "HSE06, relaxed": 1.18}, {"member": "cell 2, site 96 (In2Zn2)", "r²SCAN": 0.31, "HSE06": 1.49, "DD-PBE0": 1.86, "HISS": 1.94}, {"member": "cell 3, site 80 (Zn4)", "r²SCAN": 0.4, "HSE06": 1.44, "DD-PBE0": 1.81, "HSE06, relaxed": 1.51}, {"member": "cell 3, site 97 (In2Zn2)", "note": "Its defect led to a lower form of the cell. ", "r²SCAN": 1.24, "HSE06": 2.43, "DD-PBE0": 2.8, "HISS": 2.83, "HSE06, relaxed": 2.45}, {"member": "cell 4, site 102 (Zn5)", "r²SCAN": 0.26, "HSE06": 1.51, "DD-PBE0": 1.89, "HISS": 2.0, "HSE06, relaxed": 1.51}, {"member": "cell 4, site 146 (In2Zn)", "r²SCAN": 0.17, "HSE06": 1.26, "DD-PBE0": 1.63, "HISS": 1.65, "HSE06, relaxed": 1.29}, {"member": "cell 5, site 111 (InZn3)", "r²SCAN": 0.93, "HSE06": 2.04, "DD-PBE0": 2.42, "HISS": 2.57, "HSE06, relaxed": 2.07}, {"member": "cell 5, site 74 (InZn3)", "r²SCAN": 0.92, "HSE06": 2.22, "DD-PBE0": 2.61, "HISS": 2.86, "HSE06, relaxed": 2.22}, {"member": "cell 6, site 130 (Zn3)", "r²SCAN": 0.69, "HSE06": 1.75, "DD-PBE0": 2.11, "HISS": 2.03, "HSE06, relaxed": 1.76}, {"member": "cell 6, site 146 (In2Zn2)", "note": "Its charges' forms lie 2.3 Å apart.", "r²SCAN": 0.77, "HSE06": 1.68, "HISS": 1.85, "HSE06, relaxed": 1.68}, {"member": "cell 7, site 103 (In2Zn2)", "note": "Its defect led to a lower form of the cell.", "r²SCAN": 0.2, "HSE06": 1.1, "DD-PBE0": 1.47, "HISS": 1.32, "HSE06, relaxed": 1.14}, {"member": "cell 7, site 140 (In2Zn2)", "r²SCAN": 0.3, "HSE06": 1.43, "DD-PBE0": 1.81, "HISS": 1.82, "HSE06, relaxed": 1.47}]}, {"quantity": "the level (0/−1) over the valence edge, in eV", "methods_and_checks": ["Plane-wave PAW DFT in our DFT code, in periodic amorphous cells of about 72 metal atoms that a learned potential quenched and r²SCAN relaxed. r²SCAN found the structures, and the hybrids are single points there. DD-PBE0 has 1/ε∞ of exact exchange, and HISS is a double range-separated hybrid. Each site is an O that was chosen at random, apart from its cell's others. \"HSE06, relaxed\" is no single point, but has each structure converged again in HSE06. At each charge DFT relaxed starting structures about the site. Where a first round of those gave a form of the wanted sort, with an even number of electrons, a learned potential proposed more. The lowest form of that sort was taken, which needn't be the lowest in the cell. Where hops were searched, it then settled, step by step, into any lower minimum that it reaches with its charge kept, either over less than 0.2 eV or, if that minimum is no hop away, by a way no higher than its lowest hop. The film wasn't annealed about it. At −1 it's the ion N³⁻ at the chosen O's site, or within 2.5 Å of it. At 0 that N has one hole, and at +1 it's bonded to a neighbouring O, wherever the two then lie. A lone N with two holes, or one that is bonded to several O, wasn't searched. A single hole counts as trapped if two atoms have at least 0.45 of its spin in r²SCAN, by Hirshfeld's moments. r²SCAN tends to spread a hole, and to distort the film too little about it. It may find none where a hybrid would, and the hybrids' single points may bind one too weakly. That, or a missed form, would make the correlation energy U too low. A formation energy has the Fermi level at the same method's conduction edge, counts N from ½N₂ and O from ½O₂ at rest, and has Kumagai and Oba's correction for a charge's images. A level (q/q′) is the Fermi level at which those charges' lowest forms tie. Unless they say otherwise, levels are counted from the same method's conduction edge in the perfect cell, with its atoms at rest, so a positive one is in the band. The valence edge is that cell's highest filled level, and a level under it means that the holes would rather be in the band. Two charges' forms may lie at different places, and what is calculated from both then includes the energy of that move. A site that has no such form, as one that traps nothing, has no value. At 30 sites of ten such defects in three compositions, r²SCAN's search was repeated with up to twice the starts and other random shakes. Of their 55 forms, 51 kept their energy within 0.05 eV. The other four differed by 0.3 to 0.5 eV (20 to 35% of r²SCAN's mean gap), two each way, so a search can miss a lower form. In cells four times as large, relaxed again in r²SCAN at the lower cutoff and with no new search, 55 formation energies moved by 0.13 eV, and 39 levels by 0.12 (root mean squares; both about 9% of that gap). Those of charged added O, of two holes and of two trapped electrons moved by up to 0.5. At the same structures, 16 r²SCAN levels differed in VASP by 0.04 eV, and 47 formation energies by 0.08 (root mean squares; 3 and 6% of that gap). From each method's conduction edge, 27 two-electron levels of added O, and of N, F or Cl in an O's place, lay on average 0.60 eV higher in r²SCAN than in the RPA with G₀W₀'s edge, and 0.42 higher in HSE06 (20 and 14% of G₀W₀'s gap). DD-PBE0's and HISS's differed from the RPA's by 2 and 4% of it (root mean squares). No energy or level of this defect in an amorphous film was compared with a measurement, so those and their trends with composition are unchecked. In crystals, the enthalpies of making Zn₃N₂, GaN and InN from their metals' oxides and N₂, with O₂ given off, were compared with measured ones, at 298 K and with r²SCAN's harmonic modes. HSE06's were 8% too low (0.39 eV for each N; a root mean square), which misses our bar of 0.2 eV, DD-PBE0's 8%, r²SCAN's 6% and HISS's 3%. HSE06's changes between metals were off by 22% of the measured changes, within our bar of 50%. In crystalline ZnO, the (0/−1) level's depth under the conduction edge was compared with a measured optical threshold. HSE06's was 45% too shallow (0.95 eV), which misses our bar of 0.3 eV, r²SCAN's 72%, DD-PBE0's 30% and HISS's 27%, though a threshold can overstate a level's depth. There HSE06 puts most of the neutral form's hole on N, as is observed. The level's change between oxides is unchecked. HSE06's gap of amorphous InGaZnO₄ is 21% under measured ones, and DD-PBE0's and HISS's are 8 to 9% over."], "members": [{"member": "cell 1, site 154 (In2Zn2)", "note": "One of its forms is shallow in r²SCAN.", "r²SCAN": 0.71, "HSE06": 1.54, "DD-PBE0": 1.93, "HISS": 2.17, "HSE06, relaxed": 1.59}, {"member": "cell 1, site 98 (In4)", "r²SCAN": 0.21, "HSE06": 0.83, "DD-PBE0": 1.2, "HISS": 1.27, "HSE06, relaxed": 0.91}, {"member": "cell 2, site 115 (In3Zn)", "note": "Its defect led to a lower form of the cell.", "r²SCAN": 0.4, "HSE06": 1.1, "DD-PBE0": 1.48, "HISS": 1.71, "HSE06, relaxed": 1.13}, {"member": "cell 2, site 96 (In2Zn2)", "r²SCAN": 0.47, "HSE06": 1.27, "DD-PBE0": 1.66, "HISS": 1.89, "HSE06, relaxed": 1.33}, {"member": "cell 3, site 80 (Zn4)", "note": "One of its forms is shallow in r²SCAN.", "r²SCAN": 0.98, "HSE06": 1.74, "DD-PBE0": 2.12, "HISS": 2.3, "HSE06, relaxed": 1.79}, {"member": "cell 3, site 97 (In2Zn2)", "note": "Its defect led to a lower form of the cell. ", "r²SCAN": 0.68, "HSE06": 1.49, "DD-PBE0": 1.87, "HISS": 2.06, "HSE06, relaxed": 1.49}, {"member": "cell 4, site 102 (Zn5)", "r²SCAN": 0.52, "HSE06": 1.15, "DD-PBE0": 1.52, "HISS": 1.58, "HSE06, relaxed": 1.25}, {"member": "cell 4, site 146 (In2Zn)", "r²SCAN": 0.46, "HSE06": 1.3, "HSE06, relaxed": 1.34}, {"member": "cell 5, site 111 (InZn3)", "HSE06": 1.67, "DD-PBE0": 2.06, "HISS": 2.34}, {"member": "cell 5, site 74 (InZn3)", "r²SCAN": 0.55, "HSE06": 1.1, "DD-PBE0": 1.46, "HISS": 1.5, "HSE06, relaxed": 1.16}, {"member": "cell 6, site 130 (Zn3)", "r²SCAN": 1.06, "HSE06": 1.91, "DD-PBE0": 2.3, "HISS": 2.59, "HSE06, relaxed": 1.9}, {"member": "cell 6, site 146 (In2Zn2)", "r²SCAN": 0.97, "HSE06": 1.83, "DD-PBE0": 2.21, "HISS": 2.53, "HSE06, relaxed": 1.83}, {"member": "cell 7, site 103 (In2Zn2)", "note": "Its defect led to a lower form of the cell.", "r²SCAN": 0.88, "HSE06": 1.75, "DD-PBE0": 2.14, "HISS": 2.55}, {"member": "cell 7, site 140 (In2Zn2)", "note": "One of its forms is shallow in r²SCAN.", "r²SCAN": 1.14, "HSE06": 1.89, "DD-PBE0": 2.27, "HISS": 2.47, "HSE06, relaxed": 1.9}]}, {"quantity": "the correlation energy U, which is the second electron's level less the first's, in eV", "methods_and_checks": ["Plane-wave PAW DFT in our DFT code, in periodic amorphous cells of about 72 metal atoms that a learned potential quenched and r²SCAN relaxed. r²SCAN found the structures, and the hybrids are single points there. DD-PBE0 has 1/ε∞ of exact exchange, and HISS is a double range-separated hybrid. Each site is an O that was chosen at random, apart from its cell's others. \"HSE06, relaxed\" is no single point, but has each structure converged again in HSE06. At each charge DFT relaxed starting structures about the site. Where a first round of those gave a form of the wanted sort, with an even number of electrons, a learned potential proposed more. The lowest form of that sort was taken, which needn't be the lowest in the cell. Where hops were searched, it then settled, step by step, into any lower minimum that it reaches with its charge kept, either over less than 0.2 eV or, if that minimum is no hop away, by a way no higher than its lowest hop. The film wasn't annealed about it. At −1 it's the ion N³⁻ at the chosen O's site, or within 2.5 Å of it. At 0 that N has one hole, and at +1 it's bonded to a neighbouring O, wherever the two then lie. A lone N with two holes, or one that is bonded to several O, wasn't searched. A single hole counts as trapped if two atoms have at least 0.45 of its spin in r²SCAN, by Hirshfeld's moments. r²SCAN tends to spread a hole, and to distort the film too little about it. It may find none where a hybrid would, and the hybrids' single points may bind one too weakly. That, or a missed form, would make the correlation energy U too low. A formation energy has the Fermi level at the same method's conduction edge, counts N from ½N₂ and O from ½O₂ at rest, and has Kumagai and Oba's correction for a charge's images. A level (q/q′) is the Fermi level at which those charges' lowest forms tie. Unless they say otherwise, levels are counted from the same method's conduction edge in the perfect cell, with its atoms at rest, so a positive one is in the band. The valence edge is that cell's highest filled level, and a level under it means that the holes would rather be in the band. Two charges' forms may lie at different places, and what is calculated from both then includes the energy of that move. A site that has no such form, as one that traps nothing, has no value. At 30 sites of ten such defects in three compositions, r²SCAN's search was repeated with up to twice the starts and other random shakes. Of their 55 forms, 51 kept their energy within 0.05 eV. The other four differed by 0.3 to 0.5 eV (20 to 35% of r²SCAN's mean gap), two each way, so a search can miss a lower form. In cells four times as large, relaxed again in r²SCAN at the lower cutoff and with no new search, 55 formation energies moved by 0.13 eV, and 39 levels by 0.12 (root mean squares; both about 9% of that gap). Those of charged added O, of two holes and of two trapped electrons moved by up to 0.5. At the same structures, 16 r²SCAN levels differed in VASP by 0.04 eV, and 47 formation energies by 0.08 (root mean squares; 3 and 6% of that gap). From each method's conduction edge, 27 two-electron levels of added O, and of N, F or Cl in an O's place, lay on average 0.60 eV higher in r²SCAN than in the RPA with G₀W₀'s edge, and 0.42 higher in HSE06 (20 and 14% of G₀W₀'s gap). DD-PBE0's and HISS's differed from the RPA's by 2 and 4% of it (root mean squares). No energy or level of this defect in an amorphous film was compared with a measurement, so those and their trends with composition are unchecked. In crystals, the enthalpies of making Zn₃N₂, GaN and InN from their metals' oxides and N₂, with O₂ given off, were compared with measured ones, at 298 K and with r²SCAN's harmonic modes. HSE06's were 8% too low (0.39 eV for each N; a root mean square), which misses our bar of 0.2 eV, DD-PBE0's 8%, r²SCAN's 6% and HISS's 3%. HSE06's changes between metals were off by 22% of the measured changes, within our bar of 50%. In crystalline ZnO, the (0/−1) level's depth under the conduction edge was compared with a measured optical threshold. HSE06's was 45% too shallow (0.95 eV), which misses our bar of 0.3 eV, r²SCAN's 72%, DD-PBE0's 30% and HISS's 27%, though a threshold can overstate a level's depth. There HSE06 puts most of the neutral form's hole on N, as is observed. The level's change between oxides is unchecked. HSE06's gap of amorphous InGaZnO₄ is 21% under measured ones, and DD-PBE0's and HISS's are 8 to 9% over."], "members": [{"member": "cell 1, site 154 (In2Zn2)", "note": "Its charges' forms lie up to 2.1 Å apart. One of its forms is shallow in r²SCAN.", "r²SCAN": 0.06, "HSE06": -0.17, "DD-PBE0": -0.15, "HISS": 0.13, "HSE06, relaxed": -0.18}, {"member": "cell 1, site 98 (In4)", "note": "Its charges' forms lie up to 2.6 Å apart.", "r²SCAN": -0.63, "HSE06": -1.25, "DD-PBE0": -1.27, "HISS": -1.3, "HSE06, relaxed": -1.19}, {"member": "cell 2, site 115 (In3Zn)", "note": "Its defect led to a lower form of the cell.", "r²SCAN": 0.34, "HSE06": -0.03, "DD-PBE0": -0.02, "HISS": 0.25, "HSE06, relaxed": -0.05}, {"member": "cell 2, site 96 (In2Zn2)", "r²SCAN": 0.16, "HSE06": -0.22, "DD-PBE0": -0.2, "HISS": -0.05}, {"member": "cell 3, site 80 (Zn4)", "note": "Its charges' forms lie up to 2.4 Å apart. One of its forms is shallow in r²SCAN.", "r²SCAN": 0.58, "HSE06": 0.29, "DD-PBE0": 0.31, "HISS": 0.53, "HSE06, relaxed": 0.27}, {"member": "cell 3, site 97 (In2Zn2)", "note": "Its defect led to a lower form of the cell. ", "r²SCAN": -0.56, "HSE06": -0.94, "DD-PBE0": -0.92, "HISS": -0.77, "HSE06, relaxed": -0.95}, {"member": "cell 4, site 102 (Zn5)", "r²SCAN": 0.27, "HSE06": -0.37, "DD-PBE0": -0.36, "HISS": -0.42, "HSE06, relaxed": -0.25}, {"member": "cell 4, site 146 (In2Zn)", "r²SCAN": 0.29, "HSE06": 0.04, "DD-PBE0": 0.06, "HISS": 0.4, "HSE06, relaxed": 0.05}, {"member": "cell 5, site 111 (InZn3)", "r²SCAN": -0.06, "HSE06": -0.37, "DD-PBE0": -0.36, "HISS": -0.23, "HSE06, relaxed": -0.38}, {"member": "cell 5, site 74 (InZn3)", "r²SCAN": -0.37, "HSE06": -1.13, "DD-PBE0": -1.14, "HISS": -1.36, "HSE06, relaxed": -1.07}, {"member": "cell 6, site 130 (Zn3)", "r²SCAN": 0.37, "HSE06": 0.16, "DD-PBE0": 0.18, "HISS": 0.55, "HSE06, relaxed": 0.14}, {"member": "cell 6, site 146 (In2Zn2)", "note": "Its charges' forms lie up to 2.3 Å apart.", "r²SCAN": 0.2, "HSE06": 0.15, "DD-PBE0": 0.16, "HISS": 0.68, "HSE06, relaxed": 0.14}, {"member": "cell 7, site 103 (In2Zn2)", "note": "Its defect led to a lower form of the cell.", "r²SCAN": 0.67, "HSE06": 0.65, "DD-PBE0": 0.67, "HISS": 1.23, "HSE06, relaxed": 0.62}, {"member": "cell 7, site 140 (In2Zn2)", "note": "One of its forms is shallow in r²SCAN.", "r²SCAN": 0.84, "HSE06": 0.46, "DD-PBE0": 0.47, "HISS": 0.65, "HSE06, relaxed": 0.44}], "agreement": {"margin": 0.05, "all methods": {"on_each_member's_sign": {"agree": 9, "disagree": 3, "too_close_to_tell": 2}, "on_each_pair's_order": {"agree": 73, "disagree": 12, "too_close_to_tell": 6}}, "HSE06 against r²SCAN": {"on_each_member's_sign": {"agree": 9, "disagree": 3, "too_close_to_tell": 2}, "on_each_pair's_order": {"agree": 77, "disagree": 7, "too_close_to_tell": 7}, "mean_difference": -0.349, "mean_absolute_difference_as_percent_of_the_mean_size": 90.6, "mean_absolute_difference_in_changes_between_members_as_percent_of_their_mean_size": 47.4}, "DD-PBE0 against r²SCAN": {"on_each_member's_sign": {"agree": 10, "disagree": 3, "too_close_to_tell": 1}, "on_each_pair's_order": {"agree": 77, "disagree": 7, "too_close_to_tell": 7}, "mean_difference": -0.338, "mean_absolute_difference_as_percent_of_the_mean_size": 87.6, "mean_absolute_difference_in_changes_between_members_as_percent_of_their_mean_size": 49.2}, "HISS against r²SCAN": {"on_each_member's_sign": {"agree": 12, "disagree": 1, "too_close_to_tell": 1}, "on_each_pair's_order": {"agree": 73, "disagree": 12, "too_close_to_tell": 6}, "mean_difference": -0.134, "mean_absolute_difference_as_percent_of_the_mean_size": 86.5, "mean_absolute_difference_in_changes_between_members_as_percent_of_their_mean_size": 97.3}, "HSE06, relaxed against r²SCAN": {"on_each_member's_sign": {"agree": 9, "disagree": 2, "too_close_to_tell": 2}, "on_each_pair's_order": {"agree": 68, "disagree": 6, "too_close_to_tell": 4}, "mean_difference": -0.339, "mean_absolute_difference_as_percent_of_the_mean_size": 84.2, "mean_absolute_difference_in_changes_between_members_as_percent_of_their_mean_size": 40.7}}}, {"quantity": "the formation energy at charge +1, in eV", "methods_and_checks": ["Plane-wave PAW DFT in our DFT code, in periodic amorphous cells of about 72 metal atoms that a learned potential quenched and r²SCAN relaxed. r²SCAN found the structures, and the hybrids are single points there. DD-PBE0 has 1/ε∞ of exact exchange, and HISS is a double range-separated hybrid. Each site is an O that was chosen at random, apart from its cell's others. \"HSE06, relaxed\" is no single point, but has each structure converged again in HSE06. At each charge DFT relaxed starting structures about the site. Where a first round of those gave a form of the wanted sort, with an even number of electrons, a learned potential proposed more. The lowest form of that sort was taken, which needn't be the lowest in the cell. Where hops were searched, it then settled, step by step, into any lower minimum that it reaches with its charge kept, either over less than 0.2 eV or, if that minimum is no hop away, by a way no higher than its lowest hop. The film wasn't annealed about it. At −1 it's the ion N³⁻ at the chosen O's site, or within 2.5 Å of it. At 0 that N has one hole, and at +1 it's bonded to a neighbouring O, wherever the two then lie. A lone N with two holes, or one that is bonded to several O, wasn't searched. A single hole counts as trapped if two atoms have at least 0.45 of its spin in r²SCAN, by Hirshfeld's moments. r²SCAN tends to spread a hole, and to distort the film too little about it. It may find none where a hybrid would, and the hybrids' single points may bind one too weakly. That, or a missed form, would make the correlation energy U too low. A formation energy has the Fermi level at the same method's conduction edge, counts N from ½N₂ and O from ½O₂ at rest, and has Kumagai and Oba's correction for a charge's images. A level (q/q′) is the Fermi level at which those charges' lowest forms tie. Unless they say otherwise, levels are counted from the same method's conduction edge in the perfect cell, with its atoms at rest, so a positive one is in the band. The valence edge is that cell's highest filled level, and a level under it means that the holes would rather be in the band. Two charges' forms may lie at different places, and what is calculated from both then includes the energy of that move. A site that has no such form, as one that traps nothing, has no value. At 30 sites of ten such defects in three compositions, r²SCAN's search was repeated with up to twice the starts and other random shakes. Of their 55 forms, 51 kept their energy within 0.05 eV. The other four differed by 0.3 to 0.5 eV (20 to 35% of r²SCAN's mean gap), two each way, so a search can miss a lower form. In cells four times as large, relaxed again in r²SCAN at the lower cutoff and with no new search, 55 formation energies moved by 0.13 eV, and 39 levels by 0.12 (root mean squares; both about 9% of that gap). Those of charged added O, of two holes and of two trapped electrons moved by up to 0.5. At the same structures, 16 r²SCAN levels differed in VASP by 0.04 eV, and 47 formation energies by 0.08 (root mean squares; 3 and 6% of that gap). From each method's conduction edge, 27 two-electron levels of added O, and of N, F or Cl in an O's place, lay on average 0.60 eV higher in r²SCAN than in the RPA with G₀W₀'s edge, and 0.42 higher in HSE06 (20 and 14% of G₀W₀'s gap). DD-PBE0's and HISS's differed from the RPA's by 2 and 4% of it (root mean squares). No energy or level of this defect in an amorphous film was compared with a measurement, so those and their trends with composition are unchecked. In crystals, the enthalpies of making Zn₃N₂, GaN and InN from their metals' oxides and N₂, with O₂ given off, were compared with measured ones, at 298 K and with r²SCAN's harmonic modes. HSE06's were 8% too low (0.39 eV for each N; a root mean square), which misses our bar of 0.2 eV, DD-PBE0's 8%, r²SCAN's 6% and HISS's 3%. HSE06's changes between metals were off by 22% of the measured changes, within our bar of 50%. In crystalline ZnO, the (0/−1) level's depth under the conduction edge was compared with a measured optical threshold. HSE06's was 45% too shallow (0.95 eV), which misses our bar of 0.3 eV, r²SCAN's 72%, DD-PBE0's 30% and HISS's 27%, though a threshold can overstate a level's depth. There HSE06 puts most of the neutral form's hole on N, as is observed. The level's change between oxides is unchecked. HSE06's gap of amorphous InGaZnO₄ is 21% under measured ones, and DD-PBE0's and HISS's are 8 to 9% over."], "members": [{"member": "cell 1, site 154 (In2Zn2)", "r²SCAN": 5.14, "HSE06": 5.2, "DD-PBE0": 5.52, "HISS": 5.82, "HSE06, relaxed": 5.22}, {"member": "cell 1, site 98 (In4)", "r²SCAN": 4.95, "HSE06": 4.97, "DD-PBE0": 5.28, "HISS": 5.58, "HSE06, relaxed": 4.97}, {"member": "cell 2, site 115 (In3Zn)", "note": "Its defect led to a lower form of the cell.", "r²SCAN": 5.55, "HSE06": 5.69, "DD-PBE0": 6.01, "HISS": 6.4, "HSE06, relaxed": 5.68}, {"member": "cell 2, site 96 (In2Zn2)", "r²SCAN": 4.96, "HSE06": 5.0, "DD-PBE0": 5.32, "HISS": 5.56}, {"member": "cell 3, site 80 (Zn4)", "r²SCAN": 4.98, "HSE06": 5.18, "DD-PBE0": 5.49, "HISS": 5.84, "HSE06, relaxed": 5.18}, {"member": "cell 3, site 97 (In2Zn2)", "note": "Its defect led to a lower form of the cell. ", "r²SCAN": 4.36, "HSE06": 4.33, "DD-PBE0": 4.64, "HISS": 4.89, "HSE06, relaxed": 4.34}, {"member": "cell 4, site 102 (Zn5)", "r²SCAN": 4.9, "HSE06": 5.0, "DD-PBE0": 5.32, "HISS": 5.62, "HSE06, relaxed": 5.04}, {"member": "cell 4, site 146 (In2Zn)", "r²SCAN": 5.27, "HSE06": 5.34, "DD-PBE0": 5.65, "HISS": 5.88, "HSE06, relaxed": 5.4}, {"member": "cell 5, site 111 (InZn3)", "r²SCAN": 4.24, "HSE06": 4.34, "DD-PBE0": 4.65, "HISS": 4.86, "HSE06, relaxed": 4.37}, {"member": "cell 5, site 74 (InZn3)", "r²SCAN": 4.53, "HSE06": 4.65, "DD-PBE0": 4.96, "HISS": 5.18, "HSE06, relaxed": 4.65}, {"member": "cell 6, site 130 (Zn3)", "r²SCAN": 4.79, "HSE06": 5.0, "DD-PBE0": 5.32, "HISS": 5.68, "HSE06, relaxed": 5.01}, {"member": "cell 6, site 146 (In2Zn2)", "r²SCAN": 4.92, "HSE06": 5.22, "DD-PBE0": 5.53, "HISS": 6.0, "HSE06, relaxed": 5.24}, {"member": "cell 7, site 103 (In2Zn2)", "note": "Its defect led to a lower form of the cell.", "r²SCAN": 5.43, "HSE06": 5.67, "DD-PBE0": 5.99, "HISS": 6.44, "HSE06, relaxed": 5.66}, {"member": "cell 7, site 140 (In2Zn2)", "r²SCAN": 5.24, "HSE06": 5.37, "DD-PBE0": 5.68, "HISS": 6.01, "HSE06, relaxed": 5.38}], "agreement": {"margin": 0.05, "all methods": {"on_each_member's_sign": {"agree": 14, "disagree": 0}, "on_each_pair's_order": {"agree": 71, "disagree": 7, "too_close_to_tell": 13}}, "HSE06 against r²SCAN": {"on_each_member's_sign": {"agree": 14, "disagree": 0}, "on_each_pair's_order": {"agree": 74, "disagree": 0, "too_close_to_tell": 17}, "mean_difference": 0.121, "mean_absolute_difference_as_percent_of_the_mean_size": 2.5, "mean_absolute_difference_in_changes_between_members_as_percent_of_their_mean_size": 24.2}, "DD-PBE0 against r²SCAN": {"on_each_member's_sign": {"agree": 14, "disagree": 0}, "on_each_pair's_order": {"agree": 74, "disagree": 0, "too_close_to_tell": 17}, "mean_difference": 0.436, "mean_absolute_difference_as_percent_of_the_mean_size": 8.8, "mean_absolute_difference_in_changes_between_members_as_percent_of_their_mean_size": 24.4}, "HISS against r²SCAN": {"on_each_member's_sign": {"agree": 14, "disagree": 0}, "on_each_pair's_order": {"agree": 71, "disagree": 7, "too_close_to_tell": 13}, "mean_difference": 0.75, "mean_absolute_difference_as_percent_of_the_mean_size": 15.2, "mean_absolute_difference_in_changes_between_members_as_percent_of_their_mean_size": 43.4}, "HSE06, relaxed against r²SCAN": {"on_each_member's_sign": {"agree": 13, "disagree": 0}, "on_each_pair's_order": {"agree": 66, "disagree": 1, "too_close_to_tell": 11}, "mean_difference": 0.142, "mean_absolute_difference_as_percent_of_the_mean_size": 2.9, "mean_absolute_difference_in_changes_between_members_as_percent_of_their_mean_size": 21.7}}}, {"quantity": "the formation energy at charge 0, in eV", "methods_and_checks": ["Plane-wave PAW DFT in our DFT code, in periodic amorphous cells of about 72 metal atoms that a learned potential quenched and r²SCAN relaxed. r²SCAN found the structures, and the hybrids are single points there. DD-PBE0 has 1/ε∞ of exact exchange, and HISS is a double range-separated hybrid. Each site is an O that was chosen at random, apart from its cell's others. \"HSE06, relaxed\" is no single point, but has each structure converged again in HSE06. At each charge DFT relaxed starting structures about the site. Where a first round of those gave a form of the wanted sort, with an even number of electrons, a learned potential proposed more. The lowest form of that sort was taken, which needn't be the lowest in the cell. Where hops were searched, it then settled, step by step, into any lower minimum that it reaches with its charge kept, either over less than 0.2 eV or, if that minimum is no hop away, by a way no higher than its lowest hop. The film wasn't annealed about it. At −1 it's the ion N³⁻ at the chosen O's site, or within 2.5 Å of it. At 0 that N has one hole, and at +1 it's bonded to a neighbouring O, wherever the two then lie. A lone N with two holes, or one that is bonded to several O, wasn't searched. A single hole counts as trapped if two atoms have at least 0.45 of its spin in r²SCAN, by Hirshfeld's moments. r²SCAN tends to spread a hole, and to distort the film too little about it. It may find none where a hybrid would, and the hybrids' single points may bind one too weakly. That, or a missed form, would make the correlation energy U too low. A formation energy has the Fermi level at the same method's conduction edge, counts N from ½N₂ and O from ½O₂ at rest, and has Kumagai and Oba's correction for a charge's images. A level (q/q′) is the Fermi level at which those charges' lowest forms tie. Unless they say otherwise, levels are counted from the same method's conduction edge in the perfect cell, with its atoms at rest, so a positive one is in the band. The valence edge is that cell's highest filled level, and a level under it means that the holes would rather be in the band. Two charges' forms may lie at different places, and what is calculated from both then includes the energy of that move. A site that has no such form, as one that traps nothing, has no value. At 30 sites of ten such defects in three compositions, r²SCAN's search was repeated with up to twice the starts and other random shakes. Of their 55 forms, 51 kept their energy within 0.05 eV. The other four differed by 0.3 to 0.5 eV (20 to 35% of r²SCAN's mean gap), two each way, so a search can miss a lower form. In cells four times as large, relaxed again in r²SCAN at the lower cutoff and with no new search, 55 formation energies moved by 0.13 eV, and 39 levels by 0.12 (root mean squares; both about 9% of that gap). Those of charged added O, of two holes and of two trapped electrons moved by up to 0.5. At the same structures, 16 r²SCAN levels differed in VASP by 0.04 eV, and 47 formation energies by 0.08 (root mean squares; 3 and 6% of that gap). From each method's conduction edge, 27 two-electron levels of added O, and of N, F or Cl in an O's place, lay on average 0.60 eV higher in r²SCAN than in the RPA with G₀W₀'s edge, and 0.42 higher in HSE06 (20 and 14% of G₀W₀'s gap). DD-PBE0's and HISS's differed from the RPA's by 2 and 4% of it (root mean squares). No energy or level of this defect in an amorphous film was compared with a measurement, so those and their trends with composition are unchecked. In crystals, the enthalpies of making Zn₃N₂, GaN and InN from their metals' oxides and N₂, with O₂ given off, were compared with measured ones, at 298 K and with r²SCAN's harmonic modes. HSE06's were 8% too low (0.39 eV for each N; a root mean square), which misses our bar of 0.2 eV, DD-PBE0's 8%, r²SCAN's 6% and HISS's 3%. HSE06's changes between metals were off by 22% of the measured changes, within our bar of 50%. In crystalline ZnO, the (0/−1) level's depth under the conduction edge was compared with a measured optical threshold. HSE06's was 45% too shallow (0.95 eV), which misses our bar of 0.3 eV, r²SCAN's 72%, DD-PBE0's 30% and HISS's 27%, though a threshold can overstate a level's depth. There HSE06 puts most of the neutral form's hole on N, as is observed. The level's change between oxides is unchecked. HSE06's gap of amorphous InGaZnO₄ is 21% under measured ones, and DD-PBE0's and HISS's are 8 to 9% over."], "members": [{"member": "cell 1, site 154 (In2Zn2)", "note": "Its own metals are In2Zn.", "r²SCAN": 4.83, "HSE06": 4.86, "DD-PBE0": 4.87, "HISS": 4.92, "HSE06, relaxed": 4.86}, {"member": "cell 1, site 98 (In4)", "r²SCAN": 4.81, "HSE06": 4.99, "DD-PBE0": 5.02, "HISS": 5.22, "HSE06, relaxed": 4.95}, {"member": "cell 2, site 115 (In3Zn)", "note": "Its defect led to a lower form of the cell.", "r²SCAN": 4.71, "HSE06": 4.84, "DD-PBE0": 4.85, "HISS": 4.96, "HSE06, relaxed": 4.82}, {"member": "cell 2, site 96 (In2Zn2)", "r²SCAN": 4.45, "HSE06": 4.56, "DD-PBE0": 4.57, "HISS": 4.66, "HSE06, relaxed": 4.55}, {"member": "cell 3, site 80 (Zn4)", "note": "Its own metals are Zn3.", "r²SCAN": 4.47, "HSE06": 4.63, "DD-PBE0": 4.63, "HISS": 4.72, "HSE06, relaxed": 4.62}, {"member": "cell 3, site 97 (In2Zn2)", "note": "Its own metals are In2Zn. Its defect led to a lower form of the cell. ", "r²SCAN": 4.61, "HSE06": 4.66, "DD-PBE0": 4.66, "HISS": 4.73, "HSE06, relaxed": 4.65}, {"member": "cell 4, site 102 (Zn5)", "r²SCAN": 4.25, "HSE06": 4.5, "DD-PBE0": 4.52, "HISS": 4.71, "HSE06, relaxed": 4.45}, {"member": "cell 4, site 146 (In2Zn)", "r²SCAN": 4.53, "HSE06": 4.58, "DD-PBE0": 4.59, "HISS": 4.62, "HSE06, relaxed": 4.6}, {"member": "cell 5, site 111 (InZn3)", "r²SCAN": 4.2, "HSE06": 4.34, "DD-PBE0": 4.34, "HISS": 4.48, "HSE06, relaxed": 4.34}, {"member": "cell 5, site 74 (InZn3)", "r²SCAN": 4.49, "HSE06": 4.82, "DD-PBE0": 4.84, "HISS": 5.09, "HSE06, relaxed": 4.78}, {"member": "cell 6, site 130 (Zn3)", "r²SCAN": 4.37, "HSE06": 4.51, "DD-PBE0": 4.52, "HISS": 4.59, "HSE06, relaxed": 4.51}, {"member": "cell 6, site 146 (In2Zn2)", "note": "Its own metals are InZn2.", "r²SCAN": 4.58, "HSE06": 4.66, "DD-PBE0": 4.66, "HISS": 4.73, "HSE06, relaxed": 4.65}, {"member": "cell 7, site 103 (In2Zn2)", "note": "Its defect led to a lower form of the cell.", "r²SCAN": 4.61, "HSE06": 4.68, "DD-PBE0": 4.68, "HISS": 4.76, "HSE06, relaxed": 4.67}, {"member": "cell 7, site 140 (In2Zn2)", "r²SCAN": 4.61, "HSE06": 4.77, "DD-PBE0": 4.78, "HISS": 4.9, "HSE06, relaxed": 4.77}], "agreement": {"margin": 0.05, "all methods": {"on_each_member's_sign": {"agree": 14, "disagree": 0}, "on_each_pair's_order": {"agree": 54, "disagree": 9, "too_close_to_tell": 28}}, "HSE06 against r²SCAN": {"on_each_member's_sign": {"agree": 14, "disagree": 0}, "on_each_pair's_order": {"agree": 64, "disagree": 3, "too_close_to_tell": 24}, "mean_difference": 0.134, "mean_absolute_difference_as_percent_of_the_mean_size": 3.0, "mean_absolute_difference_in_changes_between_members_as_percent_of_their_mean_size": 42.8}, "DD-PBE0 against r²SCAN": {"on_each_member's_sign": {"agree": 14, "disagree": 0}, "on_each_pair's_order": {"agree": 63, "disagree": 4, "too_close_to_tell": 24}, "mean_difference": 0.144, "mean_absolute_difference_as_percent_of_the_mean_size": 3.2, "mean_absolute_difference_in_changes_between_members_as_percent_of_their_mean_size": 45.8}, "HISS against r²SCAN": {"on_each_member's_sign": {"agree": 14, "disagree": 0}, "on_each_pair's_order": {"agree": 57, "disagree": 9, "too_close_to_tell": 25}, "mean_difference": 0.255, "mean_absolute_difference_as_percent_of_the_mean_size": 5.6, "mean_absolute_difference_in_changes_between_members_as_percent_of_their_mean_size": 76.8}, "HSE06, relaxed against r²SCAN": {"on_each_member's_sign": {"agree": 14, "disagree": 0}, "on_each_pair's_order": {"agree": 64, "disagree": 3, "too_close_to_tell": 24}, "mean_difference": 0.121, "mean_absolute_difference_as_percent_of_the_mean_size": 2.7, "mean_absolute_difference_in_changes_between_members_as_percent_of_their_mean_size": 36.2}}}, {"quantity": "the formation energy at charge −1, in eV", "methods_and_checks": ["Plane-wave PAW DFT in our DFT code, in periodic amorphous cells of about 72 metal atoms that a learned potential quenched and r²SCAN relaxed. r²SCAN found the structures, and the hybrids are single points there. DD-PBE0 has 1/ε∞ of exact exchange, and HISS is a double range-separated hybrid. Each site is an O that was chosen at random, apart from its cell's others. \"HSE06, relaxed\" is no single point, but has each structure converged again in HSE06. At each charge DFT relaxed starting structures about the site. Where a first round of those gave a form of the wanted sort, with an even number of electrons, a learned potential proposed more. The lowest form of that sort was taken, which needn't be the lowest in the cell. Where hops were searched, it then settled, step by step, into any lower minimum that it reaches with its charge kept, either over less than 0.2 eV or, if that minimum is no hop away, by a way no higher than its lowest hop. The film wasn't annealed about it. At −1 it's the ion N³⁻ at the chosen O's site, or within 2.5 Å of it. At 0 that N has one hole, and at +1 it's bonded to a neighbouring O, wherever the two then lie. A lone N with two holes, or one that is bonded to several O, wasn't searched. A single hole counts as trapped if two atoms have at least 0.45 of its spin in r²SCAN, by Hirshfeld's moments. r²SCAN tends to spread a hole, and to distort the film too little about it. It may find none where a hybrid would, and the hybrids' single points may bind one too weakly. That, or a missed form, would make the correlation energy U too low. A formation energy has the Fermi level at the same method's conduction edge, counts N from ½N₂ and O from ½O₂ at rest, and has Kumagai and Oba's correction for a charge's images. A level (q/q′) is the Fermi level at which those charges' lowest forms tie. Unless they say otherwise, levels are counted from the same method's conduction edge in the perfect cell, with its atoms at rest, so a positive one is in the band. The valence edge is that cell's highest filled level, and a level under it means that the holes would rather be in the band. Two charges' forms may lie at different places, and what is calculated from both then includes the energy of that move. A site that has no such form, as one that traps nothing, has no value. At 30 sites of ten such defects in three compositions, r²SCAN's search was repeated with up to twice the starts and other random shakes. Of their 55 forms, 51 kept their energy within 0.05 eV. The other four differed by 0.3 to 0.5 eV (20 to 35% of r²SCAN's mean gap), two each way, so a search can miss a lower form. In cells four times as large, relaxed again in r²SCAN at the lower cutoff and with no new search, 55 formation energies moved by 0.13 eV, and 39 levels by 0.12 (root mean squares; both about 9% of that gap). Those of charged added O, of two holes and of two trapped electrons moved by up to 0.5. At the same structures, 16 r²SCAN levels differed in VASP by 0.04 eV, and 47 formation energies by 0.08 (root mean squares; 3 and 6% of that gap). From each method's conduction edge, 27 two-electron levels of added O, and of N, F or Cl in an O's place, lay on average 0.60 eV higher in r²SCAN than in the RPA with G₀W₀'s edge, and 0.42 higher in HSE06 (20 and 14% of G₀W₀'s gap). DD-PBE0's and HISS's differed from the RPA's by 2 and 4% of it (root mean squares). No energy or level of this defect in an amorphous film was compared with a measurement, so those and their trends with composition are unchecked. In crystals, the enthalpies of making Zn₃N₂, GaN and InN from their metals' oxides and N₂, with O₂ given off, were compared with measured ones, at 298 K and with r²SCAN's harmonic modes. HSE06's were 8% too low (0.39 eV for each N; a root mean square), which misses our bar of 0.2 eV, DD-PBE0's 8%, r²SCAN's 6% and HISS's 3%. HSE06's changes between metals were off by 22% of the measured changes, within our bar of 50%. In crystalline ZnO, the (0/−1) level's depth under the conduction edge was compared with a measured optical threshold. HSE06's was 45% too shallow (0.95 eV), which misses our bar of 0.3 eV, r²SCAN's 72%, DD-PBE0's 30% and HISS's 27%, though a threshold can overstate a level's depth. There HSE06 puts most of the neutral form's hole on N, as is observed. The level's change between oxides is unchecked. HSE06's gap of amorphous InGaZnO₄ is 21% under measured ones, and DD-PBE0's and HISS's are 8 to 9% over."], "members": [{"member": "cell 1, site 154 (In2Zn2)", "note": "One of its forms is shallow in r²SCAN.", "r²SCAN": 4.57, "HSE06": 4.35, "DD-PBE0": 4.06, "HISS": 4.16, "HSE06, relaxed": 4.32}, {"member": "cell 1, site 98 (In4)", "r²SCAN": 4.06, "HSE06": 3.77, "DD-PBE0": 3.48, "HISS": 3.55, "HSE06, relaxed": 3.73}, {"member": "cell 2, site 115 (In3Zn)", "note": "Its defect led to a lower form of the cell.", "r²SCAN": 4.2, "HSE06": 3.95, "DD-PBE0": 3.66, "HISS": 3.78, "HSE06, relaxed": 3.92}, {"member": "cell 2, site 96 (In2Zn2)", "r²SCAN": 4.11, "HSE06": 3.9, "DD-PBE0": 3.61, "HISS": 3.72, "HSE06, relaxed": 3.86}, {"member": "cell 3, site 80 (Zn4)", "note": "One of its forms is shallow in r²SCAN.", "r²SCAN": 4.54, "HSE06": 4.37, "DD-PBE0": 4.08, "HISS": 4.12, "HSE06, relaxed": 4.34}, {"member": "cell 3, site 97 (In2Zn2)", "note": "Its defect led to a lower form of the cell. ", "r²SCAN": 4.3, "HSE06": 4.04, "DD-PBE0": 3.76, "HISS": 3.8, "HSE06, relaxed": 4.01}, {"member": "cell 4, site 102 (Zn5)", "r²SCAN": 3.86, "HSE06": 3.63, "DD-PBE0": 3.34, "HISS": 3.39, "HSE06, relaxed": 3.61}, {"member": "cell 4, site 146 (In2Zn)", "note": "Its own metals are In2Zn2.", "r²SCAN": 4.07, "HSE06": 3.87, "DD-PBE0": 3.58, "HISS": 3.76, "HSE06, relaxed": 3.84}, {"member": "cell 5, site 111 (InZn3)", "r²SCAN": 4.09, "HSE06": 3.96, "DD-PBE0": 3.67, "HISS": 3.87, "HSE06, relaxed": 3.93}, {"member": "cell 5, site 74 (InZn3)", "r²SCAN": 4.06, "HSE06": 3.87, "DD-PBE0": 3.58, "HISS": 3.64, "HSE06, relaxed": 3.84}, {"member": "cell 6, site 130 (Zn3)", "note": "Its own metals are Zn4.", "r²SCAN": 4.33, "HSE06": 4.18, "DD-PBE0": 3.89, "HISS": 4.05, "HSE06, relaxed": 4.15}, {"member": "cell 6, site 146 (In2Zn2)", "r²SCAN": 4.44, "HSE06": 4.25, "DD-PBE0": 3.96, "HISS": 4.14, "HSE06, relaxed": 4.21}, {"member": "cell 7, site 103 (In2Zn2)", "note": "Its own metals are In3Zn. Its defect led to a lower form of the cell.", "r²SCAN": 4.47, "HSE06": 4.34, "DD-PBE0": 4.05, "HISS": 4.31, "HSE06, relaxed": 4.31}, {"member": "cell 7, site 140 (In2Zn2)", "note": "One of its forms is shallow in r²SCAN.", "r²SCAN": 4.82, "HSE06": 4.64, "DD-PBE0": 4.35, "HISS": 4.44, "HSE06, relaxed": 4.6}], "agreement": {"margin": 0.05, "all methods": {"on_each_member's_sign": {"agree": 14, "disagree": 0}, "on_each_pair's_order": {"agree": 68, "disagree": 4, "too_close_to_tell": 19}}, "HSE06 against r²SCAN": {"on_each_member's_sign": {"agree": 14, "disagree": 0}, "on_each_pair's_order": {"agree": 74, "disagree": 0, "too_close_to_tell": 17}, "mean_difference": -0.2, "mean_absolute_difference_as_percent_of_the_mean_size": 4.7, "mean_absolute_difference_in_changes_between_members_as_percent_of_their_mean_size": 18.4}, "DD-PBE0 against r²SCAN": {"on_each_member's_sign": {"agree": 14, "disagree": 0}, "on_each_pair's_order": {"agree": 74, "disagree": 0, "too_close_to_tell": 17}, "mean_difference": -0.489, "mean_absolute_difference_as_percent_of_the_mean_size": 11.4, "mean_absolute_difference_in_changes_between_members_as_percent_of_their_mean_size": 18.0}, "HISS against r²SCAN": {"on_each_member's_sign": {"agree": 14, "disagree": 0}, "on_each_pair's_order": {"agree": 69, "disagree": 4, "too_close_to_tell": 18}, "mean_difference": -0.371, "mean_absolute_difference_as_percent_of_the_mean_size": 8.7, "mean_absolute_difference_in_changes_between_members_as_percent_of_their_mean_size": 39.2}, "HSE06, relaxed against r²SCAN": {"on_each_member's_sign": {"agree": 14, "disagree": 0}, "on_each_pair's_order": {"agree": 75, "disagree": 0, "too_close_to_tell": 16}, "mean_difference": -0.232, "mean_absolute_difference_as_percent_of_the_mean_size": 5.4, "mean_absolute_difference_in_changes_between_members_as_percent_of_their_mean_size": 18.5}}}, {"quantity": "the energy of filling the same site's vacancy from ½N₂, from charge 0 to −1, with electrons at the conduction edge, in eV", "methods_and_checks": ["Plane-wave PAW DFT in our DFT code, in periodic amorphous cells of about 72 metal atoms that a learned potential quenched and r²SCAN relaxed. r²SCAN found the structures, and the hybrids are single points there. DD-PBE0 has 1/ε∞ of exact exchange, and HISS is a double range-separated hybrid. Each site is an O that was chosen at random, apart from its cell's others. \"HSE06, relaxed\" is no single point, but has each structure converged again in HSE06. At each charge DFT relaxed starting structures about the site. Where a first round of those gave a form of the wanted sort, with an even number of electrons, a learned potential proposed more. The lowest form of that sort was taken, which needn't be the lowest in the cell. Where hops were searched, it then settled, step by step, into any lower minimum that it reaches with its charge kept, either over less than 0.2 eV or, if that minimum is no hop away, by a way no higher than its lowest hop. The film wasn't annealed about it. At −1 it's the ion N³⁻ at the chosen O's site, or within 2.5 Å of it. At 0 that N has one hole, and at +1 it's bonded to a neighbouring O, wherever the two then lie. A lone N with two holes, or one that is bonded to several O, wasn't searched. A single hole counts as trapped if two atoms have at least 0.45 of its spin in r²SCAN, by Hirshfeld's moments. r²SCAN tends to spread a hole, and to distort the film too little about it. It may find none where a hybrid would, and the hybrids' single points may bind one too weakly. That, or a missed form, would make the correlation energy U too low. A formation energy has the Fermi level at the same method's conduction edge, counts N from ½N₂ and O from ½O₂ at rest, and has Kumagai and Oba's correction for a charge's images. A level (q/q′) is the Fermi level at which those charges' lowest forms tie. Unless they say otherwise, levels are counted from the same method's conduction edge in the perfect cell, with its atoms at rest, so a positive one is in the band. The valence edge is that cell's highest filled level, and a level under it means that the holes would rather be in the band. Two charges' forms may lie at different places, and what is calculated from both then includes the energy of that move. A site that has no such form, as one that traps nothing, has no value. At 30 sites of ten such defects in three compositions, r²SCAN's search was repeated with up to twice the starts and other random shakes. Of their 55 forms, 51 kept their energy within 0.05 eV. The other four differed by 0.3 to 0.5 eV (20 to 35% of r²SCAN's mean gap), two each way, so a search can miss a lower form. In cells four times as large, relaxed again in r²SCAN at the lower cutoff and with no new search, 55 formation energies moved by 0.13 eV, and 39 levels by 0.12 (root mean squares; both about 9% of that gap). Those of charged added O, of two holes and of two trapped electrons moved by up to 0.5. At the same structures, 16 r²SCAN levels differed in VASP by 0.04 eV, and 47 formation energies by 0.08 (root mean squares; 3 and 6% of that gap). From each method's conduction edge, 27 two-electron levels of added O, and of N, F or Cl in an O's place, lay on average 0.60 eV higher in r²SCAN than in the RPA with G₀W₀'s edge, and 0.42 higher in HSE06 (20 and 14% of G₀W₀'s gap). DD-PBE0's and HISS's differed from the RPA's by 2 and 4% of it (root mean squares). No energy or level of this defect in an amorphous film was compared with a measurement, so those and their trends with composition are unchecked. In crystals, the enthalpies of making Zn₃N₂, GaN and InN from their metals' oxides and N₂, with O₂ given off, were compared with measured ones, at 298 K and with r²SCAN's harmonic modes. HSE06's were 8% too low (0.39 eV for each N; a root mean square), which misses our bar of 0.2 eV, DD-PBE0's 8%, r²SCAN's 6% and HISS's 3%. HSE06's changes between metals were off by 22% of the measured changes, within our bar of 50%. In crystalline ZnO, the (0/−1) level's depth under the conduction edge was compared with a measured optical threshold. HSE06's was 45% too shallow (0.95 eV), which misses our bar of 0.3 eV, r²SCAN's 72%, DD-PBE0's 30% and HISS's 27%, though a threshold can overstate a level's depth. There HSE06 puts most of the neutral form's hole on N, as is observed. The level's change between oxides is unchecked. HSE06's gap of amorphous InGaZnO₄ is 21% under measured ones, and DD-PBE0's and HISS's are 8 to 9% over."], "members": [{"member": "cell 1, site 154 (In2Zn2)", "note": "The bare vacancy is shallow in r²SCAN.", "r²SCAN": 1.23, "HSE06": 1.24, "DD-PBE0": 0.94, "HISS": 0.62, "HSE06, relaxed": 1.22}, {"member": "cell 1, site 98 (In4)", "r²SCAN": 0.73, "HSE06": 0.78, "DD-PBE0": 0.47, "HISS": 0.11}, {"member": "cell 2, site 96 (In2Zn2)", "r²SCAN": 1.52, "HSE06": 1.59, "DD-PBE0": 1.28, "HISS": 0.94, "HSE06, relaxed": 1.55}, {"member": "cell 3, site 80 (Zn4)", "r²SCAN": 1.1, "HSE06": 1.08, "DD-PBE0": 0.78, "HISS": 0.37, "HSE06, relaxed": 1.06}, {"member": "cell 4, site 102 (Zn5)", "note": "The bare vacancy is shallow in r²SCAN.", "r²SCAN": 0.41, "HSE06": 0.34, "DD-PBE0": 0.03, "HISS": -0.35, "HSE06, relaxed": 0.31}, {"member": "cell 4, site 146 (In2Zn)", "r²SCAN": 1.04, "HSE06": 1.05, "HISS": 0.55, "HSE06, relaxed": 1.02}, {"member": "cell 5, site 111 (InZn3)", "note": "The bare vacancy is shallow in r²SCAN.", "r²SCAN": 0.77, "DD-PBE0": 0.45, "HISS": 0.27, "HSE06, relaxed": 0.73}, {"member": "cell 5, site 74 (InZn3)", "note": "The bare vacancy is shallow in r²SCAN.", "r²SCAN": 1.18, "HSE06": 1.2, "DD-PBE0": 0.89, "HISS": 0.57, "HSE06, relaxed": 1.17}, {"member": "cell 6, site 130 (Zn3)", "r²SCAN": 1.35, "HSE06": 1.36, "DD-PBE0": 1.06, "HISS": 0.8, "HSE06, relaxed": 1.32}, {"member": "cell 6, site 146 (In2Zn2)", "r²SCAN": 1.18, "HSE06": 1.24, "DD-PBE0": 0.94, "HISS": 0.75, "HSE06, relaxed": 1.21}, {"member": "cell 7, site 140 (In2Zn2)", "r²SCAN": 1.48, "HSE06": 1.5, "DD-PBE0": 1.2, "HISS": 0.91, "HSE06, relaxed": 1.47}]}, {"quantity": "the energy of filling the same site's vacancy from ½N₂, from charge +2 to −1, with electrons at the conduction edge, in eV", "methods_and_checks": ["Plane-wave PAW DFT in our DFT code, in periodic amorphous cells of about 72 metal atoms that a learned potential quenched and r²SCAN relaxed. r²SCAN found the structures, and the hybrids are single points there. DD-PBE0 has 1/ε∞ of exact exchange, and HISS is a double range-separated hybrid. Each site is an O that was chosen at random, apart from its cell's others. \"HSE06, relaxed\" is no single point, but has each structure converged again in HSE06. At each charge DFT relaxed starting structures about the site. Where a first round of those gave a form of the wanted sort, with an even number of electrons, a learned potential proposed more. The lowest form of that sort was taken, which needn't be the lowest in the cell. Where hops were searched, it then settled, step by step, into any lower minimum that it reaches with its charge kept, either over less than 0.2 eV or, if that minimum is no hop away, by a way no higher than its lowest hop. The film wasn't annealed about it. At −1 it's the ion N³⁻ at the chosen O's site, or within 2.5 Å of it. At 0 that N has one hole, and at +1 it's bonded to a neighbouring O, wherever the two then lie. A lone N with two holes, or one that is bonded to several O, wasn't searched. A single hole counts as trapped if two atoms have at least 0.45 of its spin in r²SCAN, by Hirshfeld's moments. r²SCAN tends to spread a hole, and to distort the film too little about it. It may find none where a hybrid would, and the hybrids' single points may bind one too weakly. That, or a missed form, would make the correlation energy U too low. A formation energy has the Fermi level at the same method's conduction edge, counts N from ½N₂ and O from ½O₂ at rest, and has Kumagai and Oba's correction for a charge's images. A level (q/q′) is the Fermi level at which those charges' lowest forms tie. Unless they say otherwise, levels are counted from the same method's conduction edge in the perfect cell, with its atoms at rest, so a positive one is in the band. The valence edge is that cell's highest filled level, and a level under it means that the holes would rather be in the band. Two charges' forms may lie at different places, and what is calculated from both then includes the energy of that move. A site that has no such form, as one that traps nothing, has no value. At 30 sites of ten such defects in three compositions, r²SCAN's search was repeated with up to twice the starts and other random shakes. Of their 55 forms, 51 kept their energy within 0.05 eV. The other four differed by 0.3 to 0.5 eV (20 to 35% of r²SCAN's mean gap), two each way, so a search can miss a lower form. In cells four times as large, relaxed again in r²SCAN at the lower cutoff and with no new search, 55 formation energies moved by 0.13 eV, and 39 levels by 0.12 (root mean squares; both about 9% of that gap). Those of charged added O, of two holes and of two trapped electrons moved by up to 0.5. At the same structures, 16 r²SCAN levels differed in VASP by 0.04 eV, and 47 formation energies by 0.08 (root mean squares; 3 and 6% of that gap). From each method's conduction edge, 27 two-electron levels of added O, and of N, F or Cl in an O's place, lay on average 0.60 eV higher in r²SCAN than in the RPA with G₀W₀'s edge, and 0.42 higher in HSE06 (20 and 14% of G₀W₀'s gap). DD-PBE0's and HISS's differed from the RPA's by 2 and 4% of it (root mean squares). No energy or level of this defect in an amorphous film was compared with a measurement, so those and their trends with composition are unchecked. In crystals, the enthalpies of making Zn₃N₂, GaN and InN from their metals' oxides and N₂, with O₂ given off, were compared with measured ones, at 298 K and with r²SCAN's harmonic modes. HSE06's were 8% too low (0.39 eV for each N; a root mean square), which misses our bar of 0.2 eV, DD-PBE0's 8%, r²SCAN's 6% and HISS's 3%. HSE06's changes between metals were off by 22% of the measured changes, within our bar of 50%. In crystalline ZnO, the (0/−1) level's depth under the conduction edge was compared with a measured optical threshold. HSE06's was 45% too shallow (0.95 eV), which misses our bar of 0.3 eV, r²SCAN's 72%, DD-PBE0's 30% and HISS's 27%, though a threshold can overstate a level's depth. There HSE06 puts most of the neutral form's hole on N, as is observed. The level's change between oxides is unchecked. HSE06's gap of amorphous InGaZnO₄ is 21% under measured ones, and DD-PBE0's and HISS's are 8 to 9% over."], "members": [{"member": "cell 1, site 154 (In2Zn2)", "r²SCAN": 2.04, "HSE06": 1.78, "DD-PBE0": 0.88, "HISS": 0.58, "HSE06, relaxed": 1.66}, {"member": "cell 1, site 98 (In4)", "r²SCAN": 0.89, "HSE06": 0.42, "DD-PBE0": -0.48, "HISS": -0.91, "HSE06, relaxed": 0.35}, {"member": "cell 2, site 96 (In2Zn2)", "r²SCAN": -0.14, "HSE06": -0.4, "DD-PBE0": -1.31, "HISS": -1.63, "HSE06, relaxed": -0.46}, {"member": "cell 3, site 80 (Zn4)", "r²SCAN": 2.16, "HSE06": 1.87, "DD-PBE0": 0.96, "HISS": 0.65, "HSE06, relaxed": 1.81}, {"member": "cell 4, site 102 (Zn5)"}, {"member": "cell 4, site 146 (In2Zn)", "r²SCAN": 0.39, "HSE06": 0.0, "DD-PBE0": -0.9, "HISS": -1.11, "HSE06, relaxed": -0.12}, {"member": "cell 5, site 111 (InZn3)", "r²SCAN": 1.54, "HSE06": 1.16, "DD-PBE0": 0.26, "HISS": -0.02, "HSE06, relaxed": 1.05}, {"member": "cell 5, site 74 (InZn3)", "r²SCAN": 1.96, "HSE06": 1.52, "DD-PBE0": 0.61, "HISS": 0.12, "HSE06, relaxed": 1.4}, {"member": "cell 6, site 130 (Zn3)", "r²SCAN": 1.34, "HSE06": 0.95, "DD-PBE0": 0.04, "HISS": -0.27, "HSE06, relaxed": 0.87}, {"member": "cell 6, site 146 (In2Zn2)", "r²SCAN": 2.2, "HSE06": 1.71, "DD-PBE0": 0.81, "HISS": 0.48, "HSE06, relaxed": 1.64}, {"member": "cell 7, site 140 (In2Zn2)", "r²SCAN": 3.67, "HSE06": 3.45, "DD-PBE0": 2.55, "HISS": 2.38, "HSE06, relaxed": 3.38}]}]}